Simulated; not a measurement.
{"formula": "Cs2UI2Br4", "space_group": "I4/mmm", "property": "band gap", "method": {"name": "HSE06, without phonons or spin–orbit coupling", "program": "dft", "known_error": "We have no test on such magnets, and in our tests on four magnetic dioxides of actinides HSE06 missed the measured gap by 0.3 eV on average."}, "notes": ["The least direct gap is taken within one spin.", "HSE06's band edges were sought on its k-mesh, at points where the ground state's bands lie at or near their edges, and where its own levels pointed to a narrower gap. So a place that symmetry doesn't fix is usually taken from those bands, and is only rough.", "Spin–orbit coupling, which is left out, splits a partly filled f shell, and may change this gap markedly.", "Coordinates of k are in the reciprocal axes of the conventional cell.", "The remaining notes are on the crystal's structure and ground state.", "The ground state's moments on uranium are the spins alone, without the orbital moments that spin–orbit coupling brings. The real moments on uranium, and their order, may be quite different, or they may vanish.", "r²SCAN+U can choose the wrong magnetic order, or give one to a crystal that really has none."], "caution": "Some of these results are doubtful; see the notes after them.", "structure": {"cell": {"a": 8.087, "c": 11.801}, "sites": [["Cs", "4d", 0, 0.5, 0.25], ["U", "2a", 0, 0, 0], ["I", "4e", 0, 0, 0.259], ["Br", "8h", 0.2421, 0.2421, 0]], "relaxed_in": "r²SCAN+U (U = 1 eV on uranium)", "starting_structure": "a calculated one from the Alexandria database"}, "values": {"band_gap_eV": 2.99, "gap_type": "indirect, but nearly direct", "valence_top_at": "Γ", "conduction_bottom_at": "near k = (0.5, 0.5, 0.5)", "least_direct_gap_eV": 3.01, "least_direct_gap_at": "Γ", "band_gap_with_spin_orbit_eV": null, "sizes_of_the_largest_moments_within_atomic_spheres_μB": {"U": 1.93}}, "ground_state": {"method": "r²SCAN+U", "program": "dft", "energy_above_hull_meV_per_atom": 1, "band_gap_eV": 1.7, "band_gap_with_spin_orbit_eV": 1.54, "magnetic_order": "ferromagnetic", "kind_of_order_is_decided_in_this_method": false}, "notes_on_the_results": {"notes": ["Both edges belong to the majority spin.", "HSE06's state is the lower of two that were found with the d or f orbitals filled differently, by 88 meV per atom.", "HSE06 with spin–orbit coupling isn't set up here for magnets. The change that the coupling makes in r²SCAN+U would leave a gap of 2.83 eV, but what it does to this partly filled shell there needn't hold in HSE06.", "The remaining notes are on the crystal's structure and ground state.", "The magnetic order is undecided, since the lowest states are too close to rank with confidence. The spins lie 8.1 Å or more apart and hardly couple, so they would be paramagnetic at all but the lowest temperatures."]}, "run_times": {"this_property": ["HSE06 single point with band energies, 2 runs (9 atoms, 16 k-points, bands at 2 k-points, spin-polarised): 3.2 to 3.7 min each on 16 vCPUs (Intel Xeon).", "PBEsol+U single point, 6 runs (9 atoms, 2×2×2 k-mesh, spin-polarised): 11 to 70 s each on 4 vCPUs (Intel Xeon), summing to 4.8 min.", "PBEsol+U search for the lowest filling of the orbitals (9 atoms, 2×2×2 k-mesh, spin-polarised, light settings): 4.0 min on 4 vCPUs (Intel Xeon).", "Together these used 2.4 vCPU-hours."]}}